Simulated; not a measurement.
{"formula": "Ti5NbIn4", "space_group": "P4/mmm", "property": "electric field gradients and quadrupole couplings", "method": {"name": "r²SCAN", "program": "dft", "known_error": "In our tests on 74 crystals, none a known magnet or with a U, 83 quadrupole couplings lay typically 10% from the measured ones, but small ones can be far off, and in four salts with nearly degenerate d orbitals Fe's Mössbauer splittings were mostly 1.6 to 3 times too large."}, "notes": ["The gradients are for atoms at rest. Vzz is the tensor's principal value of largest size. A coupling is the size of eQVzz/h, for the isotope's tabulated quadrupole moment Q (Stone, IAEA, INDC(NDS)-0833, 2021). A site's number counts its element's sites in the structure's order.", "Spin–orbit coupling is left out, which can move the gradients at and beside In. In our tests it moved some heavy elements' by next to nothing, and Bi's in Bi₂Se₃ by over half.", "The gradients are those of the magnetic state, whose order, uneven filling of the orbitals or slight distortion can give a site a gradient or an asymmetry that the structure's symmetry forbids. Where it makes a site's atoms differ, the largest is given. An NQR line leaves out the hyperfine field of that order, which would split it.", "The remaining notes are on the crystal's structure and ground state.", "r²SCAN can give a metal moments that are too large, or that the real one lacks, and can choose the wrong order."], "caution": "Some of these results are doubtful; see the notes after them.", "values": {"sites": {"Ti1": {"Vzz_1e21_V_per_m2": -1.86, "asymmetry": 0.0, "isotope": "49Ti", "quadrupole_coupling_size_MHz": 11.1, "highest_NQR_line_MHz": 2.38}, "Ti2": {"Vzz_1e21_V_per_m2": -1.89, "asymmetry": 0.0, "isotope": "49Ti", "quadrupole_coupling_size_MHz": 11.3, "highest_NQR_line_MHz": 2.42}, "Ti3": {"Vzz_1e21_V_per_m2": 0.1, "asymmetry": 0.0, "isotope": "49Ti", "quadrupole_coupling_size_MHz": 0.567, "highest_NQR_line_MHz": 0.122}, "Nb": {"Vzz_1e21_V_per_m2": 7.3, "asymmetry": 0.0, "isotope": "93Nb", "quadrupole_coupling_size_MHz": 56.5, "highest_NQR_line_MHz": 9.42}, "In1": {"Vzz_1e21_V_per_m2": 2.86, "asymmetry": 0.0, "Vzz_axis": "along c (towards a neighbouring In)", "isotope": "115In", "quadrupole_coupling_size_MHz": 53.4, "highest_NQR_line_MHz": 8.89}, "In2": {"Vzz_1e21_V_per_m2": -4.95, "asymmetry": 0.0, "Vzz_axis": "along c (along its bonds to In and Nb)", "isotope": "115In", "quadrupole_coupling_size_MHz": 92.4, "highest_NQR_line_MHz": 15.4}}}, "structure": {"cell": {"a": 3.473, "c": 15.735}, "sites": [["Ti", "1a", 0, 0, 0], ["Ti", "2g", 0, 0, 0.1978], ["Ti", "2g", 0, 0, 0.408], ["Nb", "1d", 0.5, 0.5, 0.5], ["In", "2h", 0.5, 0.5, 0.0995], ["In", "2h", 0.5, 0.5, 0.3044]], "relaxed_in": "r²SCAN", "starting_structure": "a calculated one from the Alexandria database"}, "ground_state": {"method": "r²SCAN", "program": "dft", "energy_above_hull_meV_per_atom": 72, "magnetic_order": "ferrimagnetic"}, "notes_on_the_results": {"notes": ["By Löwdin's projections, In1's p orbital along the axis of Vzz holds 0.80 electrons, and the two across it 0.86 each on average; In2's p orbital along the axis of Vzz holds 0.88 electrons, and the two across it 0.84 each on average. These counts move charge from anions to cations, so they compare only between sites with like neighbours, and to about 0.03 electron. In our tests an imbalance of under 0.2 electron followed the gradient poorly.", "At Ti1, Ti2, Ti3 and Nb, a coarser mesh of k-points may change the gradient by up to a quarter, or by 0.04 × 10²¹ V/m² where it is small.", "The remaining notes are on the crystal's structure and ground state.", "Started from a learned potential's guess instead, DFT relaxes the crystal into another form, with space group P4/mmm and 19.02 Å³ per atom, which is 10 meV per atom lower, and which the energy above the hull doesn't count.", "Against the structure on which the magnetic orders were first compared, the lowest one's relaxation strains the crystal by up to 2.8%."]}, "run_times": {"this_property": ["r²SCAN single point with electric field gradients, 2 runs (10 atoms, spin-polarised): 57 s (972 k-points) and 59 s (2,166 k-points) on 16 vCPUs (AMD EPYC).", "r²SCAN single point (10 atoms, 484 k-points, spin-polarised): 31 s on 16 vCPUs (AMD EPYC).", "Together these used 39 vCPU-minutes."]}}